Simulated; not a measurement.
{"material": "amorphous ErScO₃ on GaN", "family": "amorphous insulators on GaN and silicon carbide", "design": {"channel": "GaN", "host": "Sc", "guest": "Er", "share": 0.5, "nitrogen": 0}, "what": "one periodic stack of amorphous ErScO₃ and GaN(0001), with two interfaces", "formula": "Er21Ga120Sc21H18N120O72", "method": "Quenched from the melt with the learned potential PET-MAD, and partly relaxed in r²SCAN (our DFT code) with the channel's inner planes held. The barriers use this stack's line-up, HSE06 edges for the channel, and dielectric-dependent PBE0 edges for the vibrating glass. The channel is two mirrored halves, whose backs are capped with hydrogen and face each other across a gap.", "check_against_measurements": {"summary": "Barriers for holes were compared with 18 photoemission values from three groups, mostly of simple oxides on GaN. A change of insulator within one group's values was 0.63 eV off, against 1.03 eV for predicting no change, but among the metal oxides alone it was hardly better than predicting no change. Barriers for electrons failed the same check (1.6 eV off, no better than no change), and oxynitrides, the interface's own dipole and the other properties are unchecked.", "properties": {"barrier for holes": {"bar": "missed, with an error in a change of 0.63 eV, where 0.5 was allowed and predicting no change gives 1.03", "least_change_taken_as_resolved": "0.65 eV"}}, "failed": {"barrier for electrons": "an error in a change of 1.63 eV, against a bar of 0.50 and 1.60 for predicting no change"}}, "known_limit": "Against 12 measured cases on GaN and SiC, ten of this method's conduction edges were within about 0.8 eV, as often high as low. MgO's was about 3 eV too low, and that of an oxide of Al and Ti 1.5 eV too high. So a change in the barrier for electrons between insulators was no better than predicting none. Where our DFT code holds a lanthanide's 4f shell in the core, it uses pslibrary's PAW files with an added f projector. That projector was set by agreement with VASP, so a repeat in VASP isn't wholly independent.", "caveats": ["The learned potential treated Er as Y. DFT has Er with its 4f shell in the core, so the edges leave out any 4f levels.", "By our own rule, a cell is partly crystallised if its cations' strongest Bragg peak is over half a perfect crystal's. Glassy ones have 0.15 to 0.4 of it, and some lie between.", "The hybrid's gaps of these glasses can miss those of real films by about 2 eV either way. Silica's is 9.9 eV against a measured 8.9 (Afanas'ev and Stesmans, 2000), and MgO's barriers on GaN are 2.3 eV for holes and 0.1 for electrons, against a measured 1.2 and 2.8 (Supardan and colleagues, 2019)."], "quench_ps": 13.8, "partly_crystallised": false, "strongest_bragg_peak_of_the_cations": 0.368, "barriers_ev": {"electrons": 1.717, "holes": 0.797}, "r2scan_gap_at_one_k_point_ev": 2.192, "largest_force_left_ev_angstrom": 0.083, "structure_from_learned_potential": {"lattice_angstrom": [[9.567, 5.524, 0.0], [-9.567, 5.524, 0.0], [0.0, 0.0, 45.509]], "sites_fractional": [["Ga", 0.9985, 0.5018, 0.6174], ["Ga", 0.1659, 0.8355, 0.6173], ["Ga", 0.9949, 0.9971, 0.618], ["Ga", 0.1649, 0.3337, 0.6185], ["Ga", 0.3296, 0.6655, 0.6147], ["Ga", 0.3288, 0.1636, 0.6176], ["Ga", 0.4971, 0.4956, 0.615], ["Ga", 0.6639, 0.834, 0.608], ["Ga", 0.4988, 0.0023, 0.6174], ["Ga", 0.6662, 0.3349, 0.6174], ["Ga", 0.8328, 0.6703, 0.6175], ["Ga", 0.837, 0.1728, 0.6179], ["N", 0.1634, 0.668, 0.6022], ["N", 0.3322, 0.0, 0.6025], ["N", 0.1622, 0.1653, 0.6036], ["N", 0.3309, 0.4981, 0.6021], ["N", 0.4972, 0.8348, 0.6019], ["N", 0.4972, 0.3285, 0.6022], ["N", 0.6643, 0.6662, 0.6019], ["N", 0.8313, 0.0029, 0.6024], ["N", 0.6679, 0.1682, 0.6032], ["N", 0.832, 0.5027, 0.6032], ["N", 0.9993, 0.8344, 0.6028], ["N", 0.0016, 0.3372, 0.6027], ["Ga", 0.1651, 0.6668, 0.5595], ["Ga", 0.3329, 0.0001, 0.5598], ["Ga", 0.1666, 0.167, 0.5604], ["Ga", 0.3322, 0.4988, 0.5594], ["Ga", 0.4977, 0.8338, 0.5584], ["Ga", 0.4996, 0.3315, 0.5596], ["Ga", 0.6668, 0.6647, 0.5585], ["Ga", 0.8358, 0.0031, 0.5588], ["Ga", 0.667, 0.167, 0.5602], ["Ga", 0.8333, 0.5, 0.5601], ["Ga", 0.0005, 0.8337, 0.56], ["Ga", 0.0009, 0.3345, 0.56], ["N", 0.0, 0.5, 0.5454], ["N", 0.1667, 0.8333, 0.5454], ["N", 0.0, 0.0, 0.5454], ["N", 0.1667, 0.3333, 0.5454], ["N", 0.3333, 0.6667, 0.5454], ["N", 0.3333, 0.1667, 0.5454], ["N", 0.5, 0.5, 0.5454], ["N", 0.6667, 0.8333, 0.5454], ["N", 0.5, 0.0, 0.5454], ["N", 0.6667, 0.3333, 0.5454], ["N", 0.8333, 0.6667, 0.5454], ["N", 0.8333, 0.1667, 0.5454], ["Ga", 0.0, 0.5, 0.5024], ["Ga", 0.1667, 0.8333, 0.5024], ["Ga", 0.0, 0.0, 0.5024], ["Ga", 0.1667, 0.3333, 0.5024], ["Ga", 0.3333, 0.6667, 0.5024], ["Ga", 0.3333, 0.1667, 0.5024], ["Ga", 0.5, 0.5, 0.5024], ["Ga", 0.6667, 0.8333, 0.5024], ["Ga", 0.5, 0.0, 0.5024], ["Ga", 0.6667, 0.3333, 0.5024], ["Ga", 0.8333, 0.6667, 0.5024], ["Ga", 0.8333, 0.1667, 0.5024], ["N", 0.1667, 0.6667, 0.4883], ["N", 0.3333, 1.0, 0.4883], ["N", 0.1667, 0.1667, 0.4883], ["N", 0.3333, 0.5, 0.4883], ["N", 0.5, 0.8333, 0.4883], ["N", 0.5, 0.3333, 0.4883], ["N", 0.6667, 0.6667, 0.4883], ["N", 0.8333, 1.0, 0.4883], ["N", 0.6667, 0.1667, 0.4883], ["N", 0.8333, 0.5, 0.4883], ["N", 0.0, 0.8333, 0.4883], ["N", 1.0, 0.3333, 0.4883], ["Ga", 0.1667, 0.6667, 0.4453], ["Ga", 0.3333, 1.0, 0.4453], ["Ga", 0.1667, 0.1667, 0.4453], ["Ga", 0.3333, 0.5, 0.4453], ["Ga", 0.5, 0.8333, 0.4453], ["Ga", 0.5, 0.3333, 0.4453], ["Ga", 0.6667, 0.6667, 0.4453], ["Ga", 0.8333, 1.0, 0.4453], ["Ga", 0.6667, 0.1667, 0.4453], ["Ga", 0.8333, 0.5, 0.4453], ["Ga", 0.0, 0.8333, 0.4453], ["Ga", 1.0, 0.3333, 0.4453], ["N", 0.0, 0.5, 0.4313], ["N", 0.1667, 0.8333, 0.4313], ["N", 0.0, 0.0, 0.4313], ["N", 0.1667, 0.3333, 0.4313], ["N", 0.3333, 0.6667, 0.4313], ["N", 0.3333, 0.1667, 0.4313], ["N", 0.5, 0.5, 0.4313], ["N", 0.6667, 0.8333, 0.4313], ["N", 0.5, 0.0, 0.4313], ["N", 0.6667, 0.3333, 0.4313], ["N", 0.8333, 0.6667, 0.4313], ["N", 0.8333, 0.1667, 0.4313], ["Ga", 0.0, 0.5, 0.3883], ["Ga", 0.1667, 0.8333, 0.3883], ["Ga", 0.0, 0.0, 0.3883], ["Ga", 0.1667, 0.3333, 0.3883], ["Ga", 0.3333, 0.6667, 0.3883], ["Ga", 0.3333, 0.1667, 0.3883], ["Ga", 0.5, 0.5, 0.3883], ["Ga", 0.6667, 0.8333, 0.3883], ["Ga", 0.5, 0.0, 0.3883], ["Ga", 0.6667, 0.3333, 0.3883], ["Ga", 0.8333, 0.6667, 0.3883], ["Ga", 0.8333, 0.1667, 0.3883], ["N", 0.1667, 0.6667, 0.3742], ["N", 0.3333, 1.0, 0.3742], ["N", 0.1667, 0.1667, 0.3742], ["N", 0.3333, 0.5, 0.3742], ["N", 0.5, 0.8333, 0.3742], ["N", 0.5, 0.3333, 0.3742], ["N", 0.6667, 0.6667, 0.3742], ["N", 0.8333, 1.0, 0.3742], ["N", 0.6667, 0.1667, 0.3742], ["N", 0.8333, 0.5, 0.3742], ["N", 0.0, 0.8333, 0.3742], ["N", 1.0, 0.3333, 0.3742], ["H", 0.3333, 1.0, 0.3518], ["H", 0.1667, 0.1667, 0.3518], ["H", 0.3333, 0.5, 0.3518], ["H", 0.5, 0.8333, 0.3518], ["H", 0.6667, 0.6667, 0.3518], ["H", 0.6667, 0.1667, 0.3518], ["H", 0.8333, 0.5, 0.3518], ["H", 0.0, 0.8333, 0.3518], ["H", 1.0, 0.3333, 0.3518], ["Ga", 0.9979, 0.4971, 0.9997], ["Ga", 0.1688, 0.8368, 0.9967], ["Ga", 0.0054, 0.0042, 0.0001], ["Ga", 0.1648, 0.3297, 0.003], ["Ga", 0.3354, 0.6693, 0.0068], ["Ga", 0.3402, 0.1633, 0.9996], ["Ga", 0.5035, 0.4994, 0.0071], ["Ga", 0.671, 0.828, 0.0002], ["Ga", 0.4986, 0.999, 0.998], ["Ga", 0.6752, 0.3387, 0.9982], ["Ga", 0.8389, 0.6652, 0.998], ["Ga", 0.8312, 0.1614, 0.9986], ["N", 0.1671, 0.6677, 0.0128], ["N", 0.3346, 0.9963, 0.014], ["N", 0.1752, 0.167, 0.0151], ["N", 0.3364, 0.5019, 0.0147], ["N", 0.5042, 0.8346, 0.0141], ["N", 0.5039, 0.3326, 0.0139], ["N", 0.6719, 0.6633, 0.0147], ["N", 0.8348, 0.9979, 0.0141], ["N", 0.6652, 0.1661, 0.0125], ["N", 0.8364, 0.5018, 0.0149], ["N", 0.0026, 0.8338, 0.0132], ["N", 0.9964, 0.3298, 0.0147], ["Ga", 0.1645, 0.6673, 0.0571], ["Ga", 0.3332, 0.999, 0.0566], ["Ga", 0.1676, 0.1654, 0.0574], ["Ga", 0.3327, 0.4991, 0.0589], ["Ga", 0.5024, 0.836, 0.0575], ["Ga", 0.5006, 0.3308, 0.0576], ["Ga", 0.6698, 0.6681, 0.0578], ["Ga", 0.8345, 0.0008, 0.0568], ["Ga", 0.6668, 0.1668, 0.056], ["Ga", 0.8332, 0.5004, 0.0569], ["Ga", 0.0005, 0.8333, 0.0561], ["Ga", 0.998, 0.3325, 0.0571], ["N", 0.0, 0.5, 0.0711], ["N", 0.1667, 0.8333, 0.0711], ["N", 0.0, 0.0, 0.0711], ["N", 0.1667, 0.3333, 0.0711], ["N", 0.3333, 0.6667, 0.0711], ["N", 0.3333, 0.1667, 0.0711], ["N", 0.5, 0.5, 0.0711], ["N", 0.6667, 0.8333, 0.0711], ["N", 0.5, 0.0, 0.0711], ["N", 0.6667, 0.3333, 0.0711], ["N", 0.8333, 0.6667, 0.0711], ["N", 0.8333, 0.1667, 0.0711], ["Ga", 0.0, 0.5, 0.1141], ["Ga", 0.1667, 0.8333, 0.1141], ["Ga", 0.0, 0.0, 0.1141], ["Ga", 0.1667, 0.3333, 0.1141], ["Ga", 0.3333, 0.6667, 0.1141], ["Ga", 0.3333, 0.1667, 0.1141], ["Ga", 0.5, 0.5, 0.1141], ["Ga", 0.6667, 0.8333, 0.1141], ["Ga", 0.5, 0.0, 0.1141], ["Ga", 0.6667, 0.3333, 0.1141], ["Ga", 0.8333, 0.6667, 0.1141], ["Ga", 0.8333, 0.1667, 0.1141], ["N", 0.1667, 0.6667, 0.1282], ["N", 0.3333, 1.0, 0.1282], ["N", 0.1667, 0.1667, 0.1282], ["N", 0.3333, 0.5, 0.1282], ["N", 0.5, 0.8333, 0.1282], ["N", 0.5, 0.3333, 0.1282], ["N", 0.6667, 0.6667, 0.1282], ["N", 0.8333, 1.0, 0.1282], ["N", 0.6667, 0.1667, 0.1282], ["N", 0.8333, 0.5, 0.1282], ["N", 0.0, 0.8333, 0.1282], ["N", 1.0, 0.3333, 0.1282], ["Ga", 0.1667, 0.6667, 0.1712], ["Ga", 0.3333, 1.0, 0.1712], ["Ga", 0.1667, 0.1667, 0.1712], ["Ga", 0.3333, 0.5, 0.1712], ["Ga", 0.5, 0.8333, 0.1712], ["Ga", 0.5, 0.3333, 0.1712], ["Ga", 0.6667, 0.6667, 0.1712], ["Ga", 0.8333, 1.0, 0.1712], ["Ga", 0.6667, 0.1667, 0.1712], ["Ga", 0.8333, 0.5, 0.1712], ["Ga", 0.0, 0.8333, 0.1712], ["Ga", 1.0, 0.3333, 0.1712], ["N", 0.0, 0.5, 0.1853], ["N", 0.1667, 0.8333, 0.1853], ["N", 0.0, 0.0, 0.1853], ["N", 0.1667, 0.3333, 0.1853], ["N", 0.3333, 0.6667, 0.1853], ["N", 0.3333, 0.1667, 0.1853], ["N", 0.5, 0.5, 0.1853], ["N", 0.6667, 0.8333, 0.1853], ["N", 0.5, 0.0, 0.1853], ["N", 0.6667, 0.3333, 0.1853], ["N", 0.8333, 0.6667, 0.1853], ["N", 0.8333, 0.1667, 0.1853], ["Ga", 0.0, 0.5, 0.2283], ["Ga", 0.1667, 0.8333, 0.2283], ["Ga", 0.0, 0.0, 0.2283], ["Ga", 0.1667, 0.3333, 0.2283], ["Ga", 0.3333, 0.6667, 0.2283], ["Ga", 0.3333, 0.1667, 0.2283], ["Ga", 0.5, 0.5, 0.2283], ["Ga", 0.6667, 0.8333, 0.2283], ["Ga", 0.5, 0.0, 0.2283], ["Ga", 0.6667, 0.3333, 0.2283], ["Ga", 0.8333, 0.6667, 0.2283], ["Ga", 0.8333, 0.1667, 0.2283], ["N", 0.1667, 0.6667, 0.2423], ["N", 0.3333, 1.0, 0.2423], ["N", 0.1667, 0.1667, 0.2423], ["N", 0.3333, 0.5, 0.2423], ["N", 0.5, 0.8333, 0.2423], ["N", 0.5, 0.3333, 0.2423], ["N", 0.6667, 0.6667, 0.2423], ["N", 0.8333, 1.0, 0.2423], ["N", 0.6667, 0.1667, 0.2423], ["N", 0.8333, 0.5, 0.2423], ["N", 0.0, 0.8333, 0.2423], ["N", 1.0, 0.3333, 0.2423], ["H", 0.3333, 1.0, 0.2648], ["H", 0.1667, 0.1667, 0.2648], ["H", 0.3333, 0.5, 0.2648], ["H", 0.5, 0.8333, 0.2648], ["H", 0.6667, 0.6667, 0.2648], ["H", 0.6667, 0.1667, 0.2648], ["H", 0.8333, 0.5, 0.2648], ["H", 0.0, 0.8333, 0.2648], ["H", 1.0, 0.3333, 0.2648], ["O", 0.0341, 0.0297, 0.9604], ["O", 0.1175, 0.4182, 0.8258], ["Sc", 0.4557, 0.8324, 0.8598], ["Er", 0.8288, 0.5325, 0.6886], ["O", 0.8871, 0.1231, 0.8691], ["O", 0.2223, 0.0265, 0.7165], ["Sc", 0.208, 0.6579, 0.7412], ["Sc", 0.3395, 0.991, 0.6838], ["Er", 0.7982, 0.4704, 0.8544], ["Er", 0.3682, 0.5315, 0.6819], ["Er", 0.6477, 0.9487, 0.9377], ["O", 0.3533, 0.6144, 0.872], ["Sc", 0.5336, 0.842, 0.7249], ["O", 0.3312, 0.3336, 0.7086], ["O", 0.209, 0.0506, 0.9081], ["O", 0.654, 0.7959, 0.9613], ["O", 0.4824, 0.9713, 0.9576], ["O", 0.4072, 0.3775, 0.7653], ["O", 0.858, 0.6721, 0.958], ["O", 0.4604, 0.0093, 0.8388], ["O", 0.3217, 0.7219, 0.8196], ["Er", 0.5426, 0.3291, 0.9253], ["O", 0.291, 0.3139, 0.8607], ["O", 0.6323, 0.9303, 0.8893], ["Er", 0.2091, 0.374, 0.7486], ["Er", 0.8484, 0.3828, 0.7579], ["Er", 0.5201, 0.7557, 0.7924], ["O", 0.3925, 0.3932, 0.9281], ["O", 0.6246, 0.8669, 0.833], ["O", 0.3098, 0.0762, 0.7878], ["O", 0.6143, 0.2947, 0.7713], ["O", 0.4899, 0.4742, 0.6546], ["O", 0.6711, 0.8327, 0.756], ["Er", 0.0402, 0.8401, 0.7338], ["Sc", 0.7859, 0.9161, 0.8593], ["Er", 0.6092, 0.5999, 0.7367], ["O", 0.8199, 0.6823, 0.6572], ["O", 0.3187, 0.1495, 0.6587], ["O", 0.9803, 0.4851, 0.9602], ["Sc", 0.0094, 0.3501, 0.6854], ["Sc", 0.1048, 0.5809, 0.8079], ["Er", 0.678, 0.1611, 0.6845], ["O", 0.3895, 0.6388, 0.7491], ["O", 0.5074, 0.1462, 0.8989], ["O", 0.7783, 0.2611, 0.838], ["O", 0.0136, 0.6946, 0.9041], ["O", 0.8465, 0.3524, 0.7101], ["O", 0.0478, 0.6586, 0.7153], ["Sc", 0.5415, 0.4218, 0.798], ["Sc", 0.8744, 0.6903, 0.798], ["O", 0.5007, 0.0059, 0.6574], ["O", 0.3377, 0.8207, 0.7101], ["Sc", 0.1123, 0.0437, 0.8002], ["O", 0.982, 0.8768, 0.7777], ["O", 0.8581, 0.1985, 0.6578], ["O", 0.69, 0.3774, 0.959], ["O", 0.1627, 0.3344, 0.6594], ["Sc", 0.313, 0.4845, 0.8379], ["Sc", 0.8601, 0.5197, 0.9308], ["O", 0.3667, 0.1639, 0.9591], ["Er", 0.0879, 0.1129, 0.8738], ["O", 0.8412, 0.6908, 0.8408], ["O", 0.1631, 0.3269, 0.964], ["O", 0.5847, 0.7234, 0.698], ["Sc", 0.3182, 0.8983, 0.7999], ["Sc", 0.0192, 0.7956, 0.8639], ["Er", 0.4111, 0.201, 0.7443], ["O", 0.3238, 0.6624, 0.6546], ["O", 0.6954, 0.5929, 0.7794], ["O", 0.0541, 0.6319, 0.8506], ["O", 0.0027, 0.5139, 0.6588], ["Sc", 0.492, 0.3242, 0.6799], ["Sc", 0.1679, 0.6493, 0.89], ["Sc", 0.1774, 0.6767, 0.6785], ["O", 0.4723, 0.5512, 0.8128], ["O", 0.3246, 0.8445, 0.8937], ["O", 0.8108, 0.1882, 0.7793], ["Er", 0.7188, 0.1654, 0.8803], ["O", 0.8229, 0.6986, 0.7164], ["O", 0.0863, 0.4776, 0.7663], ["O", 0.1764, 0.5202, 0.9171], ["O", 0.7117, 0.4792, 0.8975], ["O", 0.8144, 0.1383, 0.958], ["O", 0.0769, 0.1846, 0.7793], ["O", 0.9243, 0.8908, 0.8874], ["O", 0.6961, 0.0262, 0.7165], ["Er", 0.8635, 0.0501, 0.7464], ["O", 0.6203, 0.4379, 0.7123], ["O", 0.8611, 0.3549, 0.903], ["O", 0.1193, 0.2522, 0.9092], ["O", 0.1798, 0.8383, 0.658], ["O", 0.1567, 0.751, 0.7761], ["Er", 0.9972, 0.3247, 0.9355], ["O", 0.1793, 0.8573, 0.9565], ["Sc", 0.8096, 0.8231, 0.6848], ["Er", 0.9964, 0.8555, 0.9326], ["Er", 0.3889, 0.1429, 0.8589], ["O", 0.0331, 0.2346, 0.7182], ["O", 0.4857, 0.9404, 0.778], ["Er", 0.6124, 0.1513, 0.8032], ["Sc", 0.2916, 0.4444, 0.9014], ["O", 0.9601, 0.0242, 0.8293], ["O", 0.4951, 0.1594, 0.7045], ["O", 0.963, 0.9817, 0.6574], ["O", 0.8952, 0.5197, 0.7998], ["O", 0.1694, 0.9804, 0.8438], ["O", 0.9477, 0.9625, 0.7147], ["Er", 0.9438, 0.2139, 0.8183], ["Er", 0.1284, 0.1352, 0.6881], ["O", 0.565, 0.318, 0.8338], ["Sc", 0.2123, 0.1987, 0.942], ["Sc", 0.3377, 0.9788, 0.9285], ["O", 0.1845, 0.517, 0.7064], ["O", 0.6681, 0.3431, 0.6581]]}, "structure_after_r2scan": {"lattice_angstrom": [[9.567, 5.524, 0.0], [-9.567, 5.524, 0.0], [0.0, 0.0, 45.509]], "sites_fractional": [["Ga", 0.9973, 0.501, 0.6176], ["Ga", 0.1664, 0.8354, 0.6169], ["Ga", 0.995, 0.9972, 0.6184], ["Ga", 0.1642, 0.333, 0.619], ["Ga", 0.3293, 0.6642, 0.6151], ["Ga", 0.3281, 0.1633, 0.6182], ["Ga", 0.4957, 0.495, 0.6159], ["Ga", 0.6636, 0.8338, 0.6085], ["Ga", 0.4987, 0.003, 0.6176], ["Ga", 0.6656, 0.3349, 0.618], ["Ga", 0.8327, 0.6697, 0.6181], ["Ga", 0.8351, 0.1724, 0.6181], ["N", 0.1633, 0.667, 0.6023], ["N", 0.3324, 0.0008, 0.6025], ["N", 0.1621, 0.1652, 0.6039], ["N", 0.3302, 0.4972, 0.6022], ["N", 0.4966, 0.8346, 0.6022], ["N", 0.4969, 0.3286, 0.6027], ["N", 0.6638, 0.6655, 0.6024], ["N", 0.8314, 0.0029, 0.6027], ["N", 0.6672, 0.1688, 0.6032], ["N", 0.8312, 0.5024, 0.6034], ["N", 0.9986, 0.8341, 0.603], ["N", 0.0011, 0.3367, 0.603], ["Ga", 0.1652, 0.6665, 0.5597], ["Ga", 0.3331, 0.0005, 0.56], ["Ga", 0.1666, 0.1671, 0.5607], ["Ga", 0.3321, 0.4985, 0.5597], ["Ga", 0.4975, 0.8339, 0.5587], ["Ga", 0.4995, 0.3314, 0.56], ["Ga", 0.6666, 0.6644, 0.5589], ["Ga", 0.8358, 0.0031, 0.5591], ["Ga", 0.667, 0.1674, 0.5603], ["Ga", 0.8331, 0.5, 0.5603], ["Ga", 0.0002, 0.8336, 0.5602], ["Ga", 0.001, 0.3345, 0.5602], ["N", 0.0, 0.5, 0.5454], ["N", 0.1667, 0.8333, 0.5454], ["N", 0.0, 0.0, 0.5454], ["N", 0.1667, 0.3333, 0.5454], ["N", 0.3333, 0.6667, 0.5454], ["N", 0.3333, 0.1667, 0.5454], ["N", 0.5, 0.5, 0.5454], ["N", 0.6667, 0.8333, 0.5454], ["N", 0.5, 0.0, 0.5454], ["N", 0.6667, 0.3333, 0.5454], ["N", 0.8333, 0.6667, 0.5454], ["N", 0.8333, 0.1667, 0.5454], ["Ga", 0.0, 0.5, 0.5024], ["Ga", 0.1667, 0.8333, 0.5024], ["Ga", 0.0, 0.0, 0.5024], ["Ga", 0.1667, 0.3333, 0.5024], ["Ga", 0.3333, 0.6667, 0.5024], ["Ga", 0.3333, 0.1667, 0.5024], ["Ga", 0.5, 0.5, 0.5024], ["Ga", 0.6667, 0.8333, 0.5024], ["Ga", 0.5, 0.0, 0.5024], ["Ga", 0.6667, 0.3333, 0.5024], ["Ga", 0.8333, 0.6667, 0.5024], ["Ga", 0.8333, 0.1667, 0.5024], ["N", 0.1667, 0.6667, 0.4883], ["N", 0.3333, 1.0, 0.4883], ["N", 0.1667, 0.1667, 0.4883], ["N", 0.3333, 0.5, 0.4883], ["N", 0.5, 0.8333, 0.4883], ["N", 0.5, 0.3333, 0.4883], ["N", 0.6667, 0.6667, 0.4883], ["N", 0.8333, 1.0, 0.4883], ["N", 0.6667, 0.1667, 0.4883], ["N", 0.8333, 0.5, 0.4883], ["N", 0.0, 0.8333, 0.4883], ["N", 1.0, 0.3333, 0.4883], ["Ga", 0.1667, 0.6667, 0.4453], ["Ga", 0.3333, 1.0, 0.4453], ["Ga", 0.1667, 0.1667, 0.4453], ["Ga", 0.3333, 0.5, 0.4453], ["Ga", 0.5, 0.8333, 0.4453], ["Ga", 0.5, 0.3333, 0.4453], ["Ga", 0.6667, 0.6667, 0.4453], ["Ga", 0.8333, 1.0, 0.4453], ["Ga", 0.6667, 0.1667, 0.4453], ["Ga", 0.8333, 0.5, 0.4453], ["Ga", 0.0, 0.8333, 0.4453], ["Ga", 1.0, 0.3333, 0.4453], ["N", 0.0, 0.5, 0.4313], ["N", 0.1667, 0.8333, 0.4313], ["N", 0.0, 0.0, 0.4313], ["N", 0.1667, 0.3333, 0.4313], ["N", 0.3333, 0.6667, 0.4313], ["N", 0.3333, 0.1667, 0.4313], ["N", 0.5, 0.5, 0.4313], ["N", 0.6667, 0.8333, 0.4313], ["N", 0.5, 0.0, 0.4313], ["N", 0.6667, 0.3333, 0.4313], ["N", 0.8333, 0.6667, 0.4313], ["N", 0.8333, 0.1667, 0.4313], ["Ga", 0.0, 0.5, 0.3883], ["Ga", 0.1667, 0.8333, 0.3883], ["Ga", 0.0, 0.0, 0.3883], ["Ga", 0.1667, 0.3333, 0.3883], ["Ga", 0.3333, 0.6667, 0.3883], ["Ga", 0.3333, 0.1667, 0.3883], ["Ga", 0.5, 0.5, 0.3883], ["Ga", 0.6667, 0.8333, 0.3883], ["Ga", 0.5, 0.0, 0.3883], ["Ga", 0.6667, 0.3333, 0.3883], ["Ga", 0.8333, 0.6667, 0.3883], ["Ga", 0.8333, 0.1667, 0.3883], ["N", 0.1667, 0.6667, 0.3742], ["N", 0.3333, 1.0, 0.3742], ["N", 0.1667, 0.1667, 0.3742], ["N", 0.3333, 0.5, 0.3742], ["N", 0.5, 0.8333, 0.3742], ["N", 0.5, 0.3333, 0.3742], ["N", 0.6667, 0.6667, 0.3742], ["N", 0.8333, 1.0, 0.3742], ["N", 0.6667, 0.1667, 0.3742], ["N", 0.8333, 0.5, 0.3742], ["N", 0.0, 0.8333, 0.3742], ["N", 1.0, 0.3333, 0.3742], ["H", 0.3333, 1.0, 0.3518], ["H", 0.1667, 0.1667, 0.3518], ["H", 0.3333, 0.5, 0.3518], ["H", 0.5, 0.8333, 0.3518], ["H", 0.6667, 0.6667, 0.3518], ["H", 0.6667, 0.1667, 0.3518], ["H", 0.8333, 0.5, 0.3518], ["H", 0.0, 0.8333, 0.3518], ["H", 1.0, 0.3333, 0.3518], ["Ga", 0.9971, 0.4972, 0.9992], ["Ga", 0.1676, 0.8373, 0.9961], ["Ga", 0.0044, 0.0035, 0.9992], ["Ga", 0.1651, 0.3303, 0.0017], ["Ga", 0.3358, 0.6704, 0.0065], ["Ga", 0.339, 0.1642, 0.9986], ["Ga", 0.5036, 0.5005, 0.0064], ["Ga", 0.6691, 0.8289, 0.9994], ["Ga", 0.498, 0.9998, 0.9976], ["Ga", 0.6734, 0.3401, 0.9976], ["Ga", 0.8387, 0.666, 0.9971], ["Ga", 0.8302, 0.1609, 0.9987], ["N", 0.1667, 0.6683, 0.0125], ["N", 0.3339, 0.9974, 0.0134], ["N", 0.1739, 0.1672, 0.0145], ["N", 0.336, 0.5023, 0.0146], ["N", 0.5036, 0.8362, 0.0142], ["N", 0.5024, 0.3329, 0.0137], ["N", 0.6719, 0.6649, 0.0142], ["N", 0.8343, 0.9973, 0.0139], ["N", 0.6648, 0.1677, 0.0123], ["N", 0.8355, 0.5024, 0.0144], ["N", 0.0022, 0.834, 0.013], ["N", 0.9969, 0.33, 0.0142], ["Ga", 0.1641, 0.6674, 0.0567], ["Ga", 0.3331, 0.999, 0.0561], ["Ga", 0.1675, 0.1655, 0.0568], ["Ga", 0.3325, 0.4991, 0.0585], ["Ga", 0.5025, 0.8363, 0.0574], ["Ga", 0.5003, 0.3309, 0.0572], ["Ga", 0.6701, 0.6684, 0.0573], ["Ga", 0.8345, 0.0005, 0.0565], ["Ga", 0.6665, 0.1671, 0.0557], ["Ga", 0.833, 0.5006, 0.0565], ["Ga", 0.0004, 0.8335, 0.0558], ["Ga", 0.9982, 0.3325, 0.0567], ["N", 0.0, 0.5, 0.0711], ["N", 0.1667, 0.8333, 0.0711], ["N", 0.0, 0.0, 0.0711], ["N", 0.1667, 0.3333, 0.0711], ["N", 0.3333, 0.6667, 0.0711], ["N", 0.3333, 0.1667, 0.0711], ["N", 0.5, 0.5, 0.0711], ["N", 0.6667, 0.8333, 0.0711], ["N", 0.5, 0.0, 0.0711], ["N", 0.6667, 0.3333, 0.0711], ["N", 0.8333, 0.6667, 0.0711], ["N", 0.8333, 0.1667, 0.0711], ["Ga", 0.0, 0.5, 0.1141], ["Ga", 0.1667, 0.8333, 0.1141], ["Ga", 0.0, 0.0, 0.1141], ["Ga", 0.1667, 0.3333, 0.1141], ["Ga", 0.3333, 0.6667, 0.1141], ["Ga", 0.3333, 0.1667, 0.1141], ["Ga", 0.5, 0.5, 0.1141], ["Ga", 0.6667, 0.8333, 0.1141], ["Ga", 0.5, 0.0, 0.1141], ["Ga", 0.6667, 0.3333, 0.1141], ["Ga", 0.8333, 0.6667, 0.1141], ["Ga", 0.8333, 0.1667, 0.1141], ["N", 0.1667, 0.6667, 0.1282], ["N", 0.3333, 1.0, 0.1282], ["N", 0.1667, 0.1667, 0.1282], ["N", 0.3333, 0.5, 0.1282], ["N", 0.5, 0.8333, 0.1282], ["N", 0.5, 0.3333, 0.1282], ["N", 0.6667, 0.6667, 0.1282], ["N", 0.8333, 1.0, 0.1282], ["N", 0.6667, 0.1667, 0.1282], ["N", 0.8333, 0.5, 0.1282], ["N", 0.0, 0.8333, 0.1282], ["N", 1.0, 0.3333, 0.1282], ["Ga", 0.1667, 0.6667, 0.1712], ["Ga", 0.3333, 1.0, 0.1712], ["Ga", 0.1667, 0.1667, 0.1712], ["Ga", 0.3333, 0.5, 0.1712], ["Ga", 0.5, 0.8333, 0.1712], ["Ga", 0.5, 0.3333, 0.1712], ["Ga", 0.6667, 0.6667, 0.1712], ["Ga", 0.8333, 1.0, 0.1712], ["Ga", 0.6667, 0.1667, 0.1712], ["Ga", 0.8333, 0.5, 0.1712], ["Ga", 0.0, 0.8333, 0.1712], ["Ga", 1.0, 0.3333, 0.1712], ["N", 0.0, 0.5, 0.1853], ["N", 0.1667, 0.8333, 0.1853], ["N", 0.0, 0.0, 0.1853], ["N", 0.1667, 0.3333, 0.1853], ["N", 0.3333, 0.6667, 0.1853], ["N", 0.3333, 0.1667, 0.1853], ["N", 0.5, 0.5, 0.1853], ["N", 0.6667, 0.8333, 0.1853], ["N", 0.5, 0.0, 0.1853], ["N", 0.6667, 0.3333, 0.1853], ["N", 0.8333, 0.6667, 0.1853], ["N", 0.8333, 0.1667, 0.1853], ["Ga", 0.0, 0.5, 0.2283], ["Ga", 0.1667, 0.8333, 0.2283], ["Ga", 0.0, 0.0, 0.2283], ["Ga", 0.1667, 0.3333, 0.2283], ["Ga", 0.3333, 0.6667, 0.2283], ["Ga", 0.3333, 0.1667, 0.2283], ["Ga", 0.5, 0.5, 0.2283], ["Ga", 0.6667, 0.8333, 0.2283], ["Ga", 0.5, 0.0, 0.2283], ["Ga", 0.6667, 0.3333, 0.2283], ["Ga", 0.8333, 0.6667, 0.2283], ["Ga", 0.8333, 0.1667, 0.2283], ["N", 0.1667, 0.6667, 0.2423], ["N", 0.3333, 1.0, 0.2423], ["N", 0.1667, 0.1667, 0.2423], ["N", 0.3333, 0.5, 0.2423], ["N", 0.5, 0.8333, 0.2423], ["N", 0.5, 0.3333, 0.2423], ["N", 0.6667, 0.6667, 0.2423], ["N", 0.8333, 1.0, 0.2423], ["N", 0.6667, 0.1667, 0.2423], ["N", 0.8333, 0.5, 0.2423], ["N", 0.0, 0.8333, 0.2423], ["N", 1.0, 0.3333, 0.2423], ["H", 0.3333, 1.0, 0.2648], ["H", 0.1667, 0.1667, 0.2648], ["H", 0.3333, 0.5, 0.2648], ["H", 0.5, 0.8333, 0.2648], ["H", 0.6667, 0.6667, 0.2648], ["H", 0.6667, 0.1667, 0.2648], ["H", 0.8333, 0.5, 0.2648], ["H", 0.0, 0.8333, 0.2648], ["H", 1.0, 0.3333, 0.2648], ["O", 0.0321, 0.0253, 0.9596], ["O", 0.0839, 0.4147, 0.8229], ["Sc", 0.4503, 0.8311, 0.8602], ["Er", 0.8283, 0.5329, 0.6895], ["O", 0.876, 0.1235, 0.8671], ["O", 0.2165, 0.0216, 0.7162], ["Sc", 0.1995, 0.6511, 0.74], ["Sc", 0.3377, 0.9892, 0.6841], ["Er", 0.7596, 0.4602, 0.8509], ["Er", 0.3622, 0.5262, 0.6833], ["Er", 0.6481, 0.9552, 0.9373], ["O", 0.3363, 0.6197, 0.8711], ["Sc", 0.5299, 0.8407, 0.7246], ["O", 0.327, 0.33, 0.7094], ["O", 0.2059, 0.0488, 0.9063], ["O", 0.6415, 0.7971, 0.9607], ["O", 0.4832, 0.9735, 0.9571], ["O", 0.3596, 0.3385, 0.7685], ["O", 0.8575, 0.675, 0.9572], ["O", 0.4433, 0.9969, 0.837], ["O", 0.304, 0.7031, 0.816], ["Er", 0.5371, 0.323, 0.9239], ["O", 0.2469, 0.3205, 0.8579], ["O", 0.6246, 0.9331, 0.889], ["Er", 0.1916, 0.365, 0.7489], ["Er", 0.8291, 0.3739, 0.7578], ["Er", 0.51, 0.7463, 0.7912], ["O", 0.381, 0.3766, 0.9209], ["O", 0.6101, 0.8526, 0.8327], ["O", 0.2898, 0.0568, 0.7856], ["O", 0.595, 0.2867, 0.7717], ["O", 0.4816, 0.4714, 0.6553], ["O", 0.6674, 0.8322, 0.7557], ["Er", 0.0392, 0.8379, 0.7349], ["Sc", 0.7745, 0.9135, 0.8591], ["Er", 0.6135, 0.6068, 0.7354], ["O", 0.8193, 0.6808, 0.658], ["O", 0.3154, 0.1486, 0.6592], ["O", 0.9767, 0.4832, 0.96], ["Sc", 0.0035, 0.3458, 0.6854], ["Sc", 0.0799, 0.5786, 0.8051], ["Er", 0.6742, 0.1634, 0.6854], ["O", 0.3833, 0.6332, 0.7482], ["O", 0.5018, 0.1403, 0.8987], ["O", 0.7595, 0.2596, 0.8375], ["O", 0.0026, 0.6916, 0.9029], ["O", 0.8406, 0.3514, 0.7103], ["O", 0.0461, 0.6623, 0.7134], ["Sc", 0.5045, 0.4069, 0.7985], ["Sc", 0.8424, 0.6859, 0.7969], ["O", 0.5025, 0.0114, 0.6575], ["O", 0.3357, 0.818, 0.7092], ["Sc", 0.0988, 0.0396, 0.7999], ["O", 0.9703, 0.8694, 0.7779], ["O", 0.8495, 0.1971, 0.6578], ["O", 0.6805, 0.3822, 0.9587], ["O", 0.1595, 0.3309, 0.6599], ["Sc", 0.2827, 0.4986, 0.8348], ["Sc", 0.8539, 0.5142, 0.9302], ["O", 0.3649, 0.1664, 0.9582], ["Er", 0.0747, 0.1105, 0.8725], ["O", 0.8166, 0.6817, 0.8402], ["O", 0.1694, 0.3329, 0.9627], ["O", 0.5838, 0.722, 0.6978], ["Sc", 0.3086, 0.8872, 0.7979], ["Sc", 0.9992, 0.7885, 0.8626], ["Er", 0.3945, 0.1895, 0.7449], ["O", 0.322, 0.6549, 0.6548], ["O", 0.6584, 0.5851, 0.7803], ["O", 0.044, 0.6388, 0.8479], ["O", 0.9979, 0.5118, 0.6587], ["Sc", 0.4894, 0.3239, 0.681], ["Sc", 0.1564, 0.6497, 0.8873], ["Sc", 0.1748, 0.6744, 0.6779], ["O", 0.4432, 0.5406, 0.8118], ["O", 0.3141, 0.8492, 0.8921], ["O", 0.7934, 0.1837, 0.7792], ["Er", 0.714, 0.1673, 0.8801], ["O", 0.8233, 0.6989, 0.7178], ["O", 0.0668, 0.4707, 0.7641], ["O", 0.1474, 0.5041, 0.912], ["O", 0.7042, 0.4676, 0.8955], ["O", 0.8139, 0.1352, 0.9586], ["O", 0.0513, 0.175, 0.7788], ["O", 0.9137, 0.8898, 0.8874], ["O", 0.6935, 0.0251, 0.7157], ["Er", 0.8569, 0.0476, 0.746], ["O", 0.6215, 0.4421, 0.7126], ["O", 0.8386, 0.3321, 0.9079], ["O", 0.1001, 0.2384, 0.9092], ["O", 0.1834, 0.8383, 0.6572], ["O", 0.1479, 0.748, 0.7729], ["Er", 0.9923, 0.3213, 0.9359], ["O", 0.1751, 0.8564, 0.9558], ["Sc", 0.8116, 0.8247, 0.6854], ["Er", 0.9949, 0.8537, 0.9312], ["Er", 0.3714, 0.1154, 0.8602], ["O", 0.0272, 0.2288, 0.7177], ["O", 0.4808, 0.9335, 0.7777], ["Er", 0.5979, 0.1448, 0.8026], ["Sc", 0.2704, 0.432, 0.8971], ["O", 0.9437, 0.0165, 0.8288], ["O", 0.4914, 0.1592, 0.7053], ["O", 0.9636, 0.9833, 0.658], ["O", 0.8725, 0.5214, 0.7964], ["O", 0.1543, 0.9802, 0.844], ["O", 0.947, 0.9614, 0.7156], ["Er", 0.9262, 0.2067, 0.8177], ["Er", 0.1264, 0.1332, 0.6891], ["O", 0.5365, 0.3059, 0.8346], ["Sc", 0.2078, 0.1963, 0.9398], ["Sc", 0.334, 0.9773, 0.9278], ["O", 0.1775, 0.5118, 0.7058], ["O", 0.6662, 0.3439, 0.6588]]}, "definitions": "The barrier for holes is the channel's valence edge less the insulator's, and that for electrons is the insulator's conduction edge less the channel's. By our own rule, the glass's valence edge passes over one filled level for every 20 anions, which in oxides usually puts it 0.2 to 0.7 eV under the highest, and with nitrogen can put it further. Its conduction edge passes over up to as many empty levels that are spread over fewer than ten atoms.", "run_times": ["r²SCAN and HSE06 on the channel's crystal in our DFT code (4 atoms): 11 s on 16 vCPUs (Intel Xeon).", "melt, quench and vibrations of the glass with PET-MAD, 6 runs (100 atoms): 2,528 to 2,619 s each on 4 vCPUs (AMD EPYC).", "r²SCAN relaxation of the glass in our DFT code, 6 runs (100 atoms): 196 to 622 s each on 16 vCPUs (Intel Xeon).", "levels of the glass in our DFT code, once with HSE06 and twice with dielectric-dependent PBE0, 6 runs (100 atoms): 238 to 430 s each on 16 vCPUs (AMD EPYC, Intel Xeon).", "melt and quench of the insulator on the channel with PET-MAD, 10 runs (282 atoms): 744 to 2,513 s each on 16 vCPUs (AMD EPYC, Intel Xeon).", "r²SCAN relaxation of the stack in our DFT code, 10 runs (372 atoms): 472 to 1,473 s each on 16 vCPUs (AMD EPYC, Intel Xeon)."]}